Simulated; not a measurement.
{"formula": "GaAs3O9", "space_group": "Cc", "property": "large polarons", "method": {"name": "r²SCAN, by Fröhlich's model and Feynman's solution of it, from the band masses, the Born charges and the vibrations at Γ", "program": "dft", "known_error": "In our tests on six simple semiconductors and halides, the electrons' coupling lay within 20% of the value that follows from measurements in five (listed by Devreese, arXiv:cond-mat/0004497) and was half of it in CuCl (whose measured phonon we took from memory), and holes, edges of d or f bands and compounds of Pb, Bi or Po weren't tested."}, "notes": ["Spin–orbit coupling is left out. Where an edge is made of the levels of As, other than s levels, it can change that carrier's mass severalfold, and the other values change with the mass.", "Masses are in electron masses, at the polar phonons' energy from each band edge, and α is the Fröhlich coupling. The model leaves out short-range forces, which can trap a carrier whatever its α.", "The remaining notes are on the crystal's structure and ground state.", "The gap in r²SCAN is typically 20 to 30% too narrow, by our tests."], "structure": {"cell": {"a": 13.481, "b": 6.665, "c": 9.672, "beta": 126.99}, "sites": [["Ga", "4a", 0, 0.2343, 0], ["As", "4a", 0.1295, 0.104, 0.8167], ["As", "4a", 0.2393, 0.4605, 0.7281], ["As", "4a", 0.3694, 0.0806, 0.6803], ["O", "4a", 0.0122, 0.1046, 0.8276], ["O", "4a", 0.1217, 0.0455, 0.1757], ["O", "4a", 0.1427, 0.3471, 0.7668], ["O", "4a", 0.1495, 0.3823, 0.0697], ["O", "4a", 0.2655, 0.2755, 0.6255], ["O", "4a", 0.2779, 0.0851, 0.0107], ["O", "4a", 0.3628, 0.4584, 0.4154], ["O", "4a", 0.404, 0.0309, 0.3562], ["O", "4a", 0.4819, 0.166, 0.6757]], "relaxed_in": "r²SCAN", "starting_structure": "a calculated one from the Alexandria database"}, "values": {"electron_frohlich_coupling": 1.91, "electron_polaron_binding_meV": 127, "electron_polaron_mass_m_e": 0.71, "hole_frohlich_coupling": 6.21, "hole_polaron_binding_meV": null, "hole_polaron_mass_m_e": null, "mean_longitudinal_polar_phonon_meV": 65}, "ground_state": {"method": "r²SCAN", "program": "dft", "energy_above_hull_meV_per_atom": 34, "magnetic_order": "none"}, "notes_on_the_results": {"notes": ["ε∞ is 3.13 and ε₀ is 7.32, and 1/ε∞ − 1/ε₀, as a mean over directions, is 0.183. The longitudinal polar modes that screen most lie between 33 and 124 meV. One mean stands for them only roughly.", "Electrons, at Γ: the conductivity mass is 0.49, and α uses ⟨√m⟩² = 0.48. Summed over the polar modes, α is 1.91, and with a mean phonon of 65 meV the length √(ħ/2mω) is 11.0 Å. The polaron is bound by 127 meV, and its mass is 0.71.", "Holes, at Γ: the conductivity mass is 5.0, and α uses ⟨√m⟩² = 5.1. Summed over the polar modes, α is 6.21, and with a mean phonon of 65 meV the length √(ħ/2mω) is 3.4 Å. The polaron is bound by 453 meV, and its mass is 63. With the band's anisotropy, the coupling adds to the polaron's mass, to first order, as α = 8.27 would in a round band. By direction and band, the masses run from about 1.7 to 13 or more, so one mass stands for them only roughly. The polaron's binding and mass count as no value, since so strongly coupled a carrier may well trap itself and hop, which a large polaron's model doesn't describe. Many carriers would lie further from the edge than the band was followed, so the conductivity mass and the polaron's mass are rough.", "Each band within 0.12 eV of an edge is calculated out to 0.4 Å⁻¹ from it, and interpolated smoothly between the calculated directions. The conductivity mass is from the carriers' mean squared speed in those bands, by Boltzmann's weights. Their kT is set to two fifths of the phonons' energy, so that a parabolic band's current would be carried at that energy.", "For the coupling and the range of masses, a band is taken as a parabola in each direction, which understates α and the polaron's mass where it flattens further out. Where it doesn't reach the phonons' energy, the parabola is fitted where it comes nearest to that, and is rough. In the coupling, a split-off band counts by its Boltzmann factor at 300 K, or is left out if it's over 0.04 eV away and flat in some direction. A polaron's mass is the conductivity mass times the factor that Feynman's whole solution gives for the ellipsoid that best fits its band."]}, "run_times": {"this_property": ["r²SCAN DFPT Γ-point phonons, permittivity and Born charges with their ground state (26 atoms, 36 k-points, further k-points of its own for the field's response): 3.5 min on 16 vCPUs (Intel Xeon).", "r²SCAN single point with band energies (26 atoms, 36 k-points, bands at 105 k-points): 48 s on 16 vCPUs (Intel Xeon).", "Together these used 68 vCPU-minutes."]}}